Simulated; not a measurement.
{"material": "Zr5Sb3S", "space_group": "P6_3/mcm (193)", "method": "Plane-wave PAW DFT in our DFT code, on a perfect, fully ordered crystal, which may really be disordered, or stable only at another pressure or temperature. The main method, r²SCAN, relaxed it at 0 K within its space group, and searched its primitive cell for a lower electronic or magnetic state. Its Fermi surface is in r²SCAN, PBEsol, LAK (the meta-GGA of Lebeda, Aschebrock and Kümmel), HSE06 and r²SCAN with spin–orbit coupling, all from that structure and any moments, with no further search. Spin–orbit coupling is left out unless it's named. The interpolated bands were cut into sheets at a row of energies, for a thermal mean at 295 K, and Chambers's formula was summed over the electrons' semiclassical orbits on them, without magnetic breakdown. Except in any section on phonons, the scattering isn't calculated. Every state is assumed to have either the same mean free path λ or the same relaxation time, whose size then cancels from the weak-field Hall coefficient. In r²SCAN, PBEsol, LAK, HSE06 and r²SCAN with spin–orbit coupling the sheets are the program's coarser ones, since the run with the usual ones failed. The Hall tensors for assumed scattering in r²SCAN, PBEsol, LAK, HSE06 and r²SCAN with spin–orbit coupling, at 295 K, and any bands' parts of them, come instead from further runs, in which our own code summed the weak-field limit of Chambers's formula over the sheets' triangles, with no orbits. Those sheets were cut at the usual accuracy. In PBEsol that sum took a denser row of energies, since its terms change sharply with energy.", "definitions": "The Hall tensor R is that of E = (R B) × J, and is negative for electrons. Its mean is a third of its trace. The Hall density is 1/|eR|, from that mean, and counts the carriers only for a single round pocket. ρλ is the resistivity times an equal path, and its mean is that of the mean conductivity. The Hall mobility is the size of the mean R over the mean resistivity, so in an anisotropic metal it mixes directions. It's left out where the anisotropy is extreme, or puts it above the mobility for every choice of axes. The ballistic conductance is per area of the named plane. x lies along a, y in the plane of a and b, and z at right angles to both.", "tests": "Our tests, as shares of a Hall tensor's largest component (or of 0.5e-10 m³/C, if that is more), for assumed scattering: in the main method, finer meshes and sheets moved about 4,000 metals' tensors at 0 K by a median 0.3%, about one in 100 by over 10%, and the worst by 56%. Our own sum over the triangles stands in for the orbits where the usual sheets failed, where ρλ differs over tenfold between directions, or where the tensors at 0 and 295 K lie very far apart. In PBEsol, VASP with BoltzTraP2 repeated 131 cells of up to 8 atoms within a median 2.5% for equal paths and 5% for equal times, though a tenth were over about 20% off, and the worst 73%. The finer settings moved the mean transverse magnetoresistance at 100 T nm by a median 0.3% of itself and up to 20%, where it's over 0.001%. HSE06's k-mesh is twice as coarse as the others', and neither it nor the phonons' meshes were tested.", "lab_check": "Our Hall coefficients missed their lab check, which was fixed beforehand for equal paths. In 15 nonmagnetic compounds at room temperature, two of them silicides and none an aluminide, the main method's differed from the measured ones by a median 59%, with one sign wrong, and 5 of 14 elements' signs were wrong too. For equal times the compounds' differed by 57%, with no sign wrong. With the phonons' own scattering they differed by 39%, with no sign wrong, in the 14 that gave a value. Most of the measurements are of films or were read off figures, and three doubtful ones were left out. Other studies of three of our worst misses, which we looked for only afterwards, differ from those used by up to tenfold and lie nearer to ours, so these figures may overstate our errors up to twofold.", "series": ["Crystals in P6_3/mcm with 6 Sb, 4+6 Zr and 2 X in the primitive cell: Hall coefficients"], "doubts": ["Some of these results are doubtful; see the notes after them."], "with_the_phonons'_scattering": "Its phonons weren't calculated, so its stability is unchecked too.", "Hall_coefficient_at_295_K_for_assumed_scattering_1e-10_m3_C": {"r²SCAN": {"equal_mean_free_paths": {"field along a": 2.5, "field along c": 14.4, "mean": 6.47}, "equal_relaxation_times": {"field along a": -0.97, "field along c": 5.89, "mean": 1.32}}, "PBEsol": {"equal_mean_free_paths": {"field along a": 1.83, "field along c": 7.58, "mean": 3.75}, "equal_relaxation_times": {"field along a": -0.765, "field along c": 1.71, "mean": 0.06}}, "LAK": {"equal_mean_free_paths": {"field along a": 2.46, "field along c": 18.8, "mean": 7.9}, "equal_relaxation_times": {"field along a": -1.46, "field along c": 7.42, "mean": 1.5}}, "HSE06": {"equal_mean_free_paths": {"field along a": 3.06, "field along c": 20.3, "mean": 8.8}, "equal_relaxation_times": {"field along a": -1.31, "field along c": 9.35, "mean": 2.24}}, "r²SCAN with spin–orbit coupling": {"equal_mean_free_paths": {"field along a": 4.02, "field along c": 14.3, "mean": 7.44}, "equal_relaxation_times": {"field along a": 0.067, "field along c": 4.3, "mean": 1.48}}}, "its_mean_for_equal_paths": {"sign": "All 5 methods with a value have it positive, though they share that assumption.", "range_across_methods_1e-10_m3_C": 5.05, "as_percent_of_their_mean_size": 73.0}, "from_that_mean": {"r²SCAN": {"sign": "as of holes", "Hall_density_1e22_per_cm3": 0.965, "Hall_density_per_atom": 0.203, "Hall_mobility_for_each_nm_of_path_cm2_V_s": 2.72}, "PBEsol": {"sign": "as of holes", "Hall_density_1e22_per_cm3": 1.67, "Hall_density_per_atom": 0.35, "Hall_mobility_for_each_nm_of_path_cm2_V_s": 1.6}, "LAK": {"sign": "as of holes", "Hall_density_1e22_per_cm3": 0.79, "Hall_density_per_atom": 0.166, "Hall_mobility_for_each_nm_of_path_cm2_V_s": 3.26}, "HSE06": {"sign": "as of holes", "Hall_density_1e22_per_cm3": 0.709, "Hall_density_per_atom": 0.149, "Hall_mobility_for_each_nm_of_path_cm2_V_s": 3.47}, "r²SCAN with spin–orbit coupling": {"sign": "as of holes", "Hall_density_1e22_per_cm3": 0.838, "Hall_density_per_atom": 0.176, "Hall_mobility_for_each_nm_of_path_cm2_V_s": 2.99}}, "by_band_in_r²SCAN_for_equal_paths": {"about": "The bands near the Fermi level, upwards in energy, but for those with next to no part. Two that a screw axis sticks together on a face of the zone count as one.", "bands": [{"percent_of_the_conductivity": 24.6, "part_of_the_mean_Hall_coefficient_1e-10_m3_C": 6.08}, {"percent_of_the_conductivity": 65.2, "part_of_the_mean_Hall_coefficient_1e-10_m3_C": 3.35}, {"percent_of_the_conductivity": 10.2, "part_of_the_mean_Hall_coefficient_1e-10_m3_C": -2.97}]}, "magnetoresistance": {"about": "The rise of the resistivity in a field, in % and to no finer than 0.001, for equal paths. It depends only on the field times the path. A mean is over fields and currents along x, y and z. These values have no lab check.", "transverse_mean": {"r²SCAN": {"100 T nm": 4.4, "1000 T nm": 91.0}, "PBEsol": {"100 T nm": 4.3, "1000 T nm": 86.0}, "LAK": {"100 T nm": 4.5, "1000 T nm": 92.0}, "HSE06": {"100 T nm": 4.6, "1000 T nm": 92.0}, "r²SCAN with spin–orbit coupling": {"100 T nm": 4.5, "1000 T nm": 90.0}}, "longitudinal_mean": {"r²SCAN": {"100 T nm": 2.1, "1000 T nm": 26.0}, "PBEsol": {"100 T nm": 2.2, "1000 T nm": 26.0}, "LAK": {"100 T nm": 2.1, "1000 T nm": 26.0}, "HSE06": {"100 T nm": 2.2, "1000 T nm": 26.0}, "r²SCAN with spin–orbit coupling": {"100 T nm": 1.8, "1000 T nm": 23.0}}, "in_r²SCAN_at_100_T_nm": {"field along x": {"current along x": 2.7, "current along y": 5.4, "current along z": 3.4}, "field along y": {"current along x": 5.4, "current along y": 2.7, "current along z": 3.4}, "field along z": {"current along x": 4.4, "current along y": 4.4, "current along z": 0.99}}}, "Fermi_surface": {"r²SCAN": {"rho_lambda_1e-16_ohm_m2": {"along a": 32.4, "along c": 15.5, "mean": 23.8}, "mean_speed_1e5_m_s": 3.94, "ballistic_conductance_1e15_S_m2": {"(0001)": 0.4, "(10-10)": 0.252, "(11-20)": 0.256, "(10-11)": 0.361}}, "PBEsol": {"rho_lambda_1e-16_ohm_m2": {"along a": 32.1, "along c": 15.2, "mean": 23.4}, "mean_speed_1e5_m_s": 3.74, "ballistic_conductance_1e15_S_m2": {"(0001)": 0.408, "(10-10)": 0.254, "(11-20)": 0.26, "(10-11)": 0.366}}, "LAK": {"rho_lambda_1e-16_ohm_m2": {"along a": 32.9, "along c": 15.9, "mean": 24.2}, "mean_speed_1e5_m_s": 3.97, "ballistic_conductance_1e15_S_m2": {"(0001)": 0.388, "(10-10)": 0.246, "(11-20)": 0.25, "(10-11)": 0.354}}, "HSE06": {"rho_lambda_1e-16_ohm_m2": {"along a": 35.5, "along c": 16.1, "mean": 25.3}, "mean_speed_1e5_m_s": 4.55, "ballistic_conductance_1e15_S_m2": {"(0001)": 0.377, "(10-10)": 0.233, "(11-20)": 0.235, "(10-11)": 0.343}}, "r²SCAN with spin–orbit coupling": {"rho_lambda_1e-16_ohm_m2": {"along a": 33.6, "along c": 16.4, "mean": 24.9}, "mean_speed_1e5_m_s": 3.8, "ballistic_conductance_1e15_S_m2": {"(0001)": 0.378, "(10-10)": 0.241, "(11-20)": 0.245, "(10-11)": 0.344}}}, "at_0_K": {"Hall_coefficient_1e-10_m3_C": {"r²SCAN": {"equal_mean_free_paths": {"field along a": 4.84, "field along c": 26.9, "mean": 12.2}, "equal_relaxation_times": {"field along a": -0.442, "field along c": 12.0, "mean": 3.7}}}, "largest_change_of_a_component_with_finer_meshes_and_sheets_in_r²SCAN": {"equal_mean_free_paths": {"1e-10_m3_C": 0.031, "percent_of_the_largest_component": 0.1}, "equal_relaxation_times": {"1e-10_m3_C": 0.035, "percent_of_the_largest_component": 0.3}}}, "copper_calculated_likewise": {"Hall_coefficient_at_295_K_1e-10_m3_C": {"with_the_phonons'_scattering": {"r²SCAN": -0.399, "PBEsol": -0.389, "RPBE": -0.477}, "equal_mean_free_paths": {"r²SCAN": -0.357, "PBEsol": -0.358, "LAK": -0.35, "HSE06": -0.375}, "equal_relaxation_times": {"r²SCAN": -0.452, "PBEsol": -0.453, "LAK": -0.444, "HSE06": -0.472}}, "transverse_magnetoresistance_at_100_T_nm_percent": {"r²SCAN": 0.027, "PBEsol": 0.027, "LAK": 0.027, "HSE06": 0.028}}, "structure_in_r²SCAN": {"conventional_cell": {"lengths_A": [8.4628, 8.4628, 6.0895], "angles_deg": [90.0, 90.0, 120.0]}, "primitive_vectors_A": [[8.4628, 0.0, 0.0], [-4.2314, 7.329, 0.0], [0.0, 0.0, 6.0895]], "fractional_sites": [["Zr", 0.3333, 0.6667, 0.0], ["Zr", 0.6667, 0.3333, 0.5], ["Zr", 0.6667, 0.3333, 0.0], ["Zr", 0.3333, 0.6667, 0.5], ["Zr", 0.2506, 0.0, 0.25], ["Zr", 0.0, 0.2506, 0.25], ["Zr", 0.7494, 0.7494, 0.25], ["Zr", 0.7494, 0.0, 0.75], ["Zr", 0.0, 0.7494, 0.75], ["Zr", 0.2506, 0.2506, 0.75], ["Sb", 0.6021, 0.0, 0.25], ["Sb", 0.0, 0.6021, 0.25], ["Sb", 0.3979, 0.3979, 0.25], ["Sb", 0.3979, 0.0, 0.75], ["Sb", 0.0, 0.3979, 0.75], ["Sb", 0.6021, 0.6021, 0.75], ["S", 0.0, 0.0, 0.0], ["S", 0.0, 0.0, 0.5]]}, "notes_on_the_results": {"doubts": ["In HSE06 the program warned of a possible lower state, with a gap or unpaired spins, though true metals can get that warning too. None was searched for.", "For a field along at least one axis, the Hall coefficient's sign depends on the scattering.", "In r²SCAN its ρλ differs 2.1-fold between directions, so a polycrystal's Hall coefficient can lie far from this mean."]}, "run_times": ["r²SCAN relaxation of the crystal, with a search for lower electronic states, in our DFT code (18 atoms): 112 s on 32 vCPUs (AMD EPYC).", "r²SCAN Fermi sheets at 295 K, with their orbits in a magnetic field, in our DFT code, in which at least one calculation stopped for want of memory: 152 s on 16 vCPUs (AMD EPYC).", "r²SCAN Fermi sheets at 295 K, with their orbits in a magnetic field, in our DFT code (18 atoms): 77 s on 16 vCPUs (AMD EPYC).", "r²SCAN Fermi sheets at 0 K, with their orbits in a magnetic field, in our DFT code, 2 runs (18 atoms): 58 to 81 s each on 16 vCPUs (AMD EPYC, Intel Xeon).", "PBEsol Fermi sheets at 295 K, with their orbits in a magnetic field, in our DFT code, in which at least one calculation stopped for want of memory: 132 s on 16 vCPUs (AMD EPYC).", "PBEsol Fermi sheets at 295 K, with their orbits in a magnetic field, in our DFT code (18 atoms): 93 s on 16 vCPUs (AMD EPYC).", "LAK Fermi sheets at 295 K, with their orbits in a magnetic field, in our DFT code, in which at least one calculation stopped for want of memory: 81 s on 16 vCPUs (AMD EPYC).", "LAK Fermi sheets at 295 K, with their orbits in a magnetic field, in our DFT code (18 atoms): 294 s on 16 vCPUs (Intel Xeon).", "HSE06 Fermi sheets at 295 K, with their orbits in a magnetic field, in our DFT code, in which at least one calculation stopped for want of memory: 359 s on 16 vCPUs (Intel Xeon).", "HSE06 Fermi sheets at 295 K, with their orbits in a magnetic field, in our DFT code (18 atoms): 207 s on 16 vCPUs (Intel Xeon).", "r²SCAN with spin–orbit coupling Fermi sheets at 295 K, with their orbits in a magnetic field, in our DFT code, in which at least one calculation stopped for want of memory: 743 s on 16 vCPUs (AMD EPYC 9755).", "r²SCAN with spin–orbit coupling Fermi sheets at 295 K, with their orbits in a magnetic field, in our DFT code (18 atoms): 507 s on 16 vCPUs (Intel Xeon).", "r²SCAN Fermi sheets at 295 K, for the sum over their triangles, in our DFT code (18 atoms): 905 s on 16 vCPUs (Intel Xeon).", "PBEsol Fermi sheets at 295 K, for the sum over their triangles, in our DFT code, 2 runs (18 atoms): 376 to 765 s each on 16 vCPUs (Intel Xeon).", "LAK Fermi sheets at 295 K, for the sum over their triangles, in our DFT code (18 atoms): 257 s on 16 vCPUs (AMD EPYC).", "HSE06 Fermi sheets at 295 K, for the sum over their triangles, in our DFT code (18 atoms): 518 s on 16 vCPUs (AMD EPYC).", "r²SCAN with spin–orbit coupling Fermi sheets at 295 K, for the sum over their triangles, in our DFT code, in which at least one calculation stopped for want of memory: 163 s on 16 vCPUs (AMD EPYC).", "r²SCAN with spin–orbit coupling Fermi sheets at 295 K, for the sum over their triangles, in our DFT code (18 atoms): 2,360 s on 32 vCPUs (Intel Xeon)."]}